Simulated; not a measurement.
{"material": "ZrO2 with Sc on 6.25% of the cation sites and compensating vacancies on 1.56% of the O sites, as a (001) film at -1% biaxial strain", "series": ["Fluorite oxides with 2 Sc on cation sites and 1 anion vacancy, in a cell of 32 formula units, as a (001) film at -1% strain: the host changes", "ZrO2 with 2 X on cation sites and 1 anion vacancy, in a cell of 32 formula units, as a (001) film at -1% strain: the element X changes", "ZrO2 with 2 Sc on cation sites and 1 anion vacancy, in a cell of 32 formula units, as a (001) film: the strain changes"], "method": "Plane-wave PAW DFT in our DFT code, with static nuclei, in a neutral periodic cell of 32 formula units, Zr30Sc2O63. Structures were searched with the learned potential PET-MAD, which also proposed the steps, and relaxed on r²SCAN+rVV10's forces at the k-point (¼, ¼, ¼). Values in r²SCAN, PBEsol and LDA are each relaxed again in that functional, on its own lattice, and HSE06's are single points on the r²SCAN+rVV10 structures. Energies, gaps and charges are taken on four k-points that include Γ, after a search for lower electronic states, which also tries spin in the main method, and in the others if the gap is narrow. A gap is between the last filled and the first empty level there, a defect's included. The smooth cutoff is centred at 570 eV, or 510 eV in HSE06. The film is a bulk cell with no surfaces, whose plane is held at this strain from the same composition's stress-free polar phase (positive is tensile). It can stretch and shear out of that plane. The polar phase's long axis is a, its polar and spacer layers alternate along b, and its polar axis is c. Space groups are those of the pure oxides. Each phase was tested for a plateau by relaxing its atoms further, towards 0.001 eV/Å, and then its cell if they moved, and any fall of over 0.5 meV per formula unit was kept. The cations are in one fixed quasi-random arrangement. Coordinations are Hoppe's effective ones, with their weighted bond lengths. PET-MAD tried each compensating vacancy or guest anion on each site in turn, separately in each stress-free phase. The search for the tetragonal phase leans against forms in which Hf and Zr lose their eighth bond, and of two searches for a sevenfold phase, one that keeps it whole is preferred to one that half collapses. Each rival phase is clamped to the same plane, in the lowest of the orientations that fit it best. The polar phase has the film's named orientation, and is listed again in its own lowest one, which is the fair match for its rivals. Lattices are in the first one's axes. The orientations that are tried follow the pure phase's shape and symmetry, so with dopants or vacancies an untried one can lie lower. The other methods keep the main one's orientations, which needn't be their lowest, as the functionals differ in how far they favour a denser one. A phase that wasn't found may last in an orientation that fits less well. Two cells' levels are lined up by the mean electrostatic potential at their O atoms. There is no vibrational, surface or interface energy.", "known_errors": ["The checks against measurements give mean differences, for r²SCAN+rVV10 unless another method is named. Our marks were set beforehand. A value's is in brackets, and changes between compositions or stresses have to be within 50% of their size, with 80% going the right way.", "The polar phase's lattice constants, against measured ones of HfO2 with Ce, Y or Zr and of ZrO2: 0.6% off on 16 values (mark 1%). This met our marks.", "The HSE06 gap, against a film of Hf0.5Zr0.5O2: 6% too high on 1 value (mark 10%). This met our marks.", "The tetragonal phase's energy over the monoclinic's at 0 K, against the heats of that change in hot HfO2 and ZrO2: 28% too high on 2 values (mark 30%); the change is 98% off. This missed our marks.", "Whether the dopants with which one lab found a high remanent polarisation (Y, La, Sr, Ba, Nd, Sm and Er) favour polar over monoclinic HfO2, at 6.25%, more than those with a low one (Al, Ga, In, Mg, Co and Ni): 42 of 42 pairs go the right way. This met our marks. The order within either group wasn't tested.", "Which way HfO2's phases move with more Y, Sr, Ba, Mg or Ce, against experiment: 5 of 6 go the right way. This met our marks. The wrong one is Mg's.", "Other dopants weren't checked, nor the effects of vacancies or strain.", "VASP's r²SCAN+rVV10 differs by 6% on 23 energies (of 36 meV per formula unit on average).", "In undoped crystals, on 33 energies (of 47 meV per formula unit on average), the differences from the RPA are 6% for r²SCAN+rVV10, 33% for r²SCAN, 13% for PBEsol, 35% for LDA and 50% for HSE06.", "A doped cell's stress-free phases are searched twice, the second time harder. So a lower form may remain.", "Another quasi-random arrangement of the dopants changed 84 energies between phases by 24% on average, and 28 meV per formula unit at most."], "energy_over_the_polar_phase_meV_per_formula_unit": {"monoclinic (P2₁/c)": {"r²SCAN+rVV10": -26.3, "r²SCAN": -40.3, "PBEsol": -41.9, "LDA": -29.1, "HSE06": -49.7, "methods_agree_on_the_sign": "yes"}, "antipolar orthorhombic (Pbca)": {"r²SCAN+rVV10": -15.2, "r²SCAN": -12.1, "PBEsol": -12.4, "LDA": -13.6, "HSE06": -9.4, "methods_agree_on_the_sign": "yes"}, "tetragonal (P4₂/nmc)": {"r²SCAN+rVV10": 9.1, "r²SCAN": 15.1, "PBEsol": 9.5, "LDA": -8.3, "HSE06": 16.3, "methods_agree_on_the_sign": "no"}, "best-oriented polar": {"r²SCAN+rVV10": 0.0, "r²SCAN": 0.0, "PBEsol": 0.0, "LDA": 0.0, "HSE06": 0.0, "methods_agree_on_the_sign": "too close to tell"}}, "lowest_of_these": {"r²SCAN+rVV10": "monoclinic", "r²SCAN": "monoclinic", "PBEsol": "monoclinic", "LDA": "monoclinic", "HSE06": "monoclinic"}, "changes": {"from": "ZrO2 with Sc on 6.25% of the cation sites and compensating vacancies on 1.56% of the O sites, as a (001) film at 0% biaxial strain", "the monoclinic (P2₁/c) phase's energy over that of the polar phase in the film's named orientation, in meV per formula unit": {"r²SCAN+rVV10": 3.5, "r²SCAN": 2.6, "PBEsol": 4.1, "LDA": 5.2, "HSE06": 3.5, "methods_agree_on_the_sign": "yes"}, "the antipolar orthorhombic (Pbca) phase's energy over that of the polar phase in the film's named orientation, in meV per formula unit": {"r²SCAN+rVV10": -6.3, "r²SCAN": -7.0, "PBEsol": -5.6, "LDA": -4.6, "HSE06": -6.6, "methods_agree_on_the_sign": "yes"}, "the tetragonal (P4₂/nmc) phase's energy over that of the polar phase in the film's named orientation, in meV per formula unit": {"r²SCAN+rVV10": -8.8, "r²SCAN": -7.0, "PBEsol": -9.8, "LDA": -14.5, "HSE06": -8.4, "methods_agree_on_the_sign": "yes"}, "the best-oriented polar phase's energy over that of the polar phase in the film's named orientation, in meV per formula unit": {"r²SCAN+rVV10": 0.0, "r²SCAN": 0.0, "PBEsol": 0.0, "LDA": 0.0, "HSE06": 0.0, "methods_agree_on_the_sign": "too close to tell"}, "the polar phase's gap, in eV": {"r²SCAN+rVV10": 0.0, "r²SCAN": 0.0, "PBEsol": 0.0, "LDA": 0.0, "HSE06": 0.0, "methods_agree_on_the_sign": "too close to tell"}, "the polar phase's last filled and first empty levels, in eV": {"HSE06": [0.02, 0.02]}}, "phases": {"polar orthorhombic (Pca2₁)": {"search": "PET-MAD relaxed 17 starts, of which 17 kept this phase, and r²SCAN+rVV10 refined 1.", "r²SCAN+rVV10": {"a_b_c_A": [5.208, 5.009, 5.127], "angles_deg": [89.9, 89.8, 90.0], "volume_per_cation_site_A3": 33.44, "by_element": {"Sc": {"coordination": 6.3, "bond_A": 2.131, "bader_charge_e": 2.11}, "Zr": {"coordination": 6.7, "bond_A": 2.135, "bader_charge_e": 2.69}, "O": {"coordination": 3.4, "bond_A": 2.134, "bader_charge_e": -1.35}}, "mean_anion_shifts_from_fluorite_A": {"tetragonal_along_a": 0.336, "polar_along_c": 0.279, "antipolar_along_c": 0.274}, "mean_stress_in_the_plane_GPa": -4.6, "rms_shift_from_the_pure_phase_A": 0.08}, "r²SCAN": {"a_b_c_A": [5.223, 5.02, 5.139], "angles_deg": [89.9, 89.8, 90.0]}, "PBEsol": {"a_b_c_A": [5.194, 4.999, 5.115], "angles_deg": [89.9, 89.8, 90.0]}, "LDA": {"a_b_c_A": [5.149, 4.965, 5.077], "angles_deg": [89.9, 89.8, 90.0]}, "gap_eV": {"r²SCAN+rVV10": 3.79, "r²SCAN": 3.86, "PBEsol": 3.4, "LDA": 3.37, "HSE06": 4.92}, "lowest_sites_found": [{"what": "anion vacancy", "bonded_sites": ["Sc", "Zr", "Zr"], "nearest_dopant_A": 2.0}]}, "monoclinic (P2₁/c)": {"search": "PET-MAD relaxed 20 starts, of which 20 kept this phase, and r²SCAN+rVV10 refined 2.", "r²SCAN+rVV10": {"a_b_c_A": [5.208, 5.009, 5.326], "angles_deg": [98.3, 90.0, 90.0], "volume_per_cation_site_A3": 34.38, "by_element": {"Sc": {"coordination": 6.2, "bond_A": 2.118, "bader_charge_e": 2.11}, "Zr": {"coordination": 6.6, "bond_A": 2.128, "bader_charge_e": 2.67}, "O": {"coordination": 3.4, "bond_A": 2.128, "bader_charge_e": -1.34}}, "mean_stress_in_the_plane_GPa": -5.1}, "r²SCAN": {"a_b_c_A": [5.223, 5.02, 5.354], "angles_deg": [98.4, 90.0, 90.0]}, "PBEsol": {"a_b_c_A": [5.194, 4.999, 5.33], "angles_deg": [98.6, 90.0, 90.0]}, "LDA": {"a_b_c_A": [5.149, 4.965, 5.284], "angles_deg": [98.6, 90.0, 90.0]}, "gap_eV": {"r²SCAN+rVV10": 3.92, "r²SCAN": 3.97, "PBEsol": 3.51, "LDA": 3.47, "HSE06": 5.04}, "last_filled_and_first_empty_levels'_shifts_from_the_polar_phase_eV": {"HSE06": [-0.12, 0.0]}, "lowest_sites_found": [{"what": "anion vacancy", "bonded_sites": ["Sc", "Zr", "Zr"], "nearest_dopant_A": 2.0}]}, "antipolar orthorhombic (Pbca)": {"search": "PET-MAD relaxed 19 starts, of which 19 kept this phase, and r²SCAN+rVV10 refined 3.", "r²SCAN+rVV10": {"a_b_c_A": [5.208, 5.009, 5.118], "angles_deg": [89.9, 89.8, 90.0], "volume_per_cation_site_A3": 33.38, "by_element": {"Sc": {"coordination": 6.3, "bond_A": 2.136, "bader_charge_e": 2.11}, "Zr": {"coordination": 6.8, "bond_A": 2.14, "bader_charge_e": 2.69}, "O": {"coordination": 3.4, "bond_A": 2.138, "bader_charge_e": -1.35}}, "mean_stress_in_the_plane_GPa": -3.1}, "r²SCAN": {"a_b_c_A": [5.223, 5.02, 5.13], "angles_deg": [89.9, 89.8, 90.0]}, "PBEsol": {"a_b_c_A": [5.194, 4.999, 5.107], "angles_deg": [89.9, 89.8, 90.0]}, "LDA": {"a_b_c_A": [5.149, 4.965, 5.068], "angles_deg": [89.9, 89.8, 90.0]}, "gap_eV": {"r²SCAN+rVV10": 3.82, "r²SCAN": 3.9, "PBEsol": 3.45, "LDA": 3.41, "HSE06": 4.97}, "last_filled_and_first_empty_levels'_shifts_from_the_polar_phase_eV": {"HSE06": [-0.11, -0.07]}, "lowest_sites_found": [{"what": "anion vacancy", "bonded_sites": ["Sc", "Zr", "Zr"], "nearest_dopant_A": 2.0}]}, "tetragonal (P4₂/nmc)": {"search": "PET-MAD relaxed 18 starts, of which 18 kept this phase, and r²SCAN+rVV10 refined 2.", "r²SCAN+rVV10": {"a_b_c_A": [5.208, 5.009, 5.093], "angles_deg": [89.8, 90.0, 90.0], "volume_per_cation_site_A3": 33.22, "by_element": {"Sc": {"coordination": 6.1, "bond_A": 2.136, "bader_charge_e": 2.12}, "Zr": {"coordination": 6.7, "bond_A": 2.151, "bader_charge_e": 2.69}, "O": {"coordination": 3.4, "bond_A": 2.151, "bader_charge_e": -1.35}}, "mean_stress_in_the_plane_GPa": -2.3, "rms_shift_from_the_pure_phase_A": 0.09, "share_of_Hf_and_Zr_with_eight_bonds_of_those_that_vacancies_allow": 1}, "r²SCAN": {"a_b_c_A": [5.223, 5.02, 5.107], "angles_deg": [89.8, 90.0, 90.0]}, "PBEsol": {"a_b_c_A": [5.194, 4.999, 5.08], "angles_deg": [89.8, 90.0, 90.0]}, "LDA": {"a_b_c_A": [5.149, 4.965, 5.036], "angles_deg": [89.8, 90.0, 90.0]}, "gap_eV": {"r²SCAN+rVV10": 4.42, "r²SCAN": 4.45, "PBEsol": 3.96, "LDA": 3.94, "HSE06": 5.55}, "last_filled_and_first_empty_levels'_shifts_from_the_polar_phase_eV": {"HSE06": [-0.13, 0.49]}, "lowest_sites_found": [{"what": "anion vacancy", "bonded_sites": ["Sc", "Zr", "Zr", "Zr"], "nearest_dopant_A": 2.1}]}, "best-oriented polar": {"search": "PET-MAD relaxed 20 starts, of which 20 kept this phase, and r²SCAN+rVV10 refined 4.", "r²SCAN+rVV10": {"a_b_c_A": [5.208, 5.009, 5.127], "angles_deg": [89.9, 89.8, 90.0], "volume_per_cation_site_A3": 33.44, "by_element": {"Sc": {"coordination": 6.3, "bond_A": 2.131, "bader_charge_e": 2.11}, "Zr": {"coordination": 6.7, "bond_A": 2.135, "bader_charge_e": 2.69}, "O": {"coordination": 3.4, "bond_A": 2.134, "bader_charge_e": -1.35}}, "mean_stress_in_the_plane_GPa": -4.6}, "r²SCAN": {"a_b_c_A": [5.223, 5.02, 5.139], "angles_deg": [89.9, 89.8, 90.0]}, "PBEsol": {"a_b_c_A": [5.194, 4.999, 5.115], "angles_deg": [89.9, 89.8, 90.0]}, "LDA": {"a_b_c_A": [5.149, 4.965, 5.077], "angles_deg": [89.9, 89.8, 90.0]}, "gap_eV": {"r²SCAN+rVV10": 3.79, "r²SCAN": 3.86, "PBEsol": 3.4, "LDA": 3.37, "HSE06": 4.92}, "last_filled_and_first_empty_levels'_shifts_from_the_polar_phase_eV": {"HSE06": [0.0, 0.0]}}, "non-polar orthorhombic (Pbcn)": {"not_found": "It wasn't found without stress, so it wasn't tried as a film."}}, "r²SCAN+rVV10_structure_of_the_polar_phase": {"cell_A": [[10.415, 0.0, 0.0], [0.0, 10.019, 0.0], [0.041, 0.024, 10.253]], "fractional_positions": {"Sc": "0.0155 0.0056 0.0024; 0.2246 0.5289 0.2603", "Zr": "0.0165 0.0095 0.4970; 0.9868 0.2417 0.2450; 0.9836 0.2394 0.7494; 0.0187 0.5082 0.0020; 0.0156 0.5084 0.5010; 0.9833 0.7436 0.2482; 0.9835 0.7422 0.7526; 0.2338 0.0120 0.2492; 0.2314 0.0057 0.7477; 0.2565 0.2329 0.9839; 0.2646 0.2427 0.4999; 0.2339 0.5089 0.7479; 0.2634 0.7418 0.9987; 0.2653 0.7430 0.5014; 0.5145 0.0086 0.0047; 0.5158 0.0050 0.5035; 0.5012 0.2355 0.2605; 0.4857 0.2405 0.7508; 0.5124 0.5090 0.9981; 0.5135 0.5109 0.4978; 0.4819 0.7393 0.2482; 0.4848 0.7404 0.7506; 0.7402 0.0063 0.2499; 0.7351 0.0088 0.7525; 0.7682 0.2395 0.9989; 0.7690 0.2414 0.5009; 0.7330 0.5105 0.2488; 0.7341 0.5087 0.7500; 0.7673 0.7405 0.9975; 0.7663 0.7408 0.5007", "O": "0.1364 0.1460 0.1224; 0.1195 0.1492 0.3730; 0.1317 0.1446 0.6229; 0.1173 0.1434 0.8701; 0.0898 0.4024 0.1747; 0.1834 0.4128 0.4331; 0.0659 0.4097 0.6803; 0.1844 0.4089 0.9267; 0.1272 0.6526 0.1257; 0.1153 0.6498 0.3771; 0.1329 0.6452 0.6262; 0.1169 0.6421 0.8756; 0.0655 0.9148 0.1889; 0.1870 0.9144 0.4313; 0.0659 0.9087 0.6761; 0.1823 0.9077 0.9265; 0.3810 0.1383 0.1286; 0.3711 0.1056 0.3758; 0.3834 0.1060 0.6259; 0.3667 0.0996 0.8753; 0.4269 0.3454 0.4174; 0.3167 0.3385 0.6802; 0.4276 0.3398 0.9323; 0.3769 0.5999 0.1265; 0.3666 0.6102 0.3768; 0.3828 0.6045 0.6254; 0.3665 0.6059 0.8744; 0.3195 0.8471 0.1747; 0.4350 0.8397 0.4305; 0.3176 0.8387 0.6805; 0.4356 0.8389 0.9329; 0.6384 0.1437 0.1289; 0.6227 0.1410 0.3803; 0.6341 0.1454 0.6281; 0.6144 0.1445 0.8793; 0.5557 0.4085 0.1786; 0.6781 0.4048 0.4243; 0.5655 0.4089 0.6770; 0.6808 0.4083 0.9291; 0.6294 0.6445 0.1248; 0.6164 0.6448 0.3746; 0.6319 0.6437 0.6244; 0.6178 0.6449 0.8745; 0.5629 0.9158 0.1863; 0.6858 0.9098 0.4329; 0.5656 0.9104 0.6827; 0.6809 0.9118 0.9349; 0.8845 0.1058 0.1252; 0.8700 0.1059 0.3746; 0.8832 0.1038 0.6243; 0.8650 0.1074 0.8734; 0.8196 0.3434 0.1791; 0.9335 0.3412 0.4274; 0.8169 0.3405 0.6783; 0.9352 0.3398 0.9310; 0.8818 0.6023 0.1256; 0.8653 0.6038 0.3750; 0.8827 0.6055 0.6264; 0.8672 0.6018 0.8757; 0.8133 0.8360 0.1805; 0.9337 0.8397 0.4312; 0.8142 0.8384 0.6831; 0.9312 0.8384 0.9303"}}, "run_times": ["one phase's search with PET-MAD, and its r²SCAN+rVV10 relaxations in our DFT code, 10 runs (95 atoms): 505 to 3,113 s each on 4 vCPUs (AMD EPYC).", "tighter r²SCAN+rVV10 relaxations of the phases in our DFT code, 6 runs (95 atoms): 39 to 205 s each on 8 vCPUs (AMD EPYC, Intel Xeon).", "one phase's r²SCAN+rVV10 relaxations in our DFT code as a clamped film, with starts and steps from PET-MAD, 5 runs (95 atoms): 120 to 533 s each on 8 vCPUs (AMD EPYC, Intel Xeon).", "r²SCAN+rVV10 single points in our DFT code, with a search for lower electronic states and Bader charges (95 atoms): 3,216 s on 8 vCPUs (Intel Xeon).", "the phases, bands and saddle relaxed again in r²SCAN, in our DFT code, with steps from PET-MAD (95 atoms): 3,248 s on 8 vCPUs (Intel Xeon).", "tighter r²SCAN relaxations of the phases in our DFT code (95 atoms): 490 s on 8 vCPUs (Intel Xeon).", "r²SCAN single points in our DFT code, with a search for lower electronic states (95 atoms): 548 s on 8 vCPUs (AMD EPYC).", "the phases, bands and saddle relaxed again in PBEsol, in our DFT code, with steps from PET-MAD (95 atoms): 1,630 s on 8 vCPUs (Intel Xeon).", "tighter PBEsol relaxations of the phases in our DFT code (95 atoms): 313 s on 8 vCPUs (Intel Xeon).", "PBEsol single points in our DFT code, with a search for lower electronic states (95 atoms): 544 s on 8 vCPUs (Intel Xeon).", "the phases, bands and saddle relaxed again in LDA, in our DFT code, with steps from PET-MAD (95 atoms): 2,534 s on 8 vCPUs (Intel Xeon).", "tighter LDA relaxations of the phases in our DFT code (95 atoms): 251 s on 8 vCPUs (Intel Xeon).", "LDA single points in our DFT code, with a search for lower electronic states (95 atoms): 548 s on 8 vCPUs (Intel Xeon).", "HSE06 single points in our DFT code, with a search for lower electronic states (95 atoms): 2,146 s on 16 vCPUs (AMD EPYC)."]}